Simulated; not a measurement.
{"formula": "AsSe", "space_group": "P2_12_12_1", "property": "spin–orbit splittings at the band edges", "method": {"name": "r²SCAN with spin–orbit coupling", "program": "dft", "known_error": "In our tests on 11 semiconductors with no atom heavier than tellurium, r²SCAN's split-off energies were typically 5% under the measured ones (in Carrier and Wei, arXiv:cond-mat/0403409), while its gaps are usually too narrow, and its spin splittings have had only one test against measurement (Sakano et al., arXiv:1205.3005)."}, "notes": ["The bands, and so the gap, were made self-consistent with spin–orbit coupling, with no atom moved.", "Coordinates of k are in the reciprocal axes of the conventional cell."], "caution": "The crystal's structure or ground state is in some doubt; see the notes after the results.", "structure": {"cell": {"a": 5.803, "b": 6.967, "c": 10.94}, "sites": [["As", "4a", 0.0697, 0.1264, 0.1966], ["As", "4a", 0.2128, 0.584, 0.1401], ["Se", "4a", 0.101, 0.8795, 0.4329], ["Se", "4a", 0.1501, 0.6521, 0.789]], "relaxed_in": "r²SCAN+rVV10", "starting_structure": "a calculated one from the Alexandria database"}, "values": {"r²SCAN_gap_without_the_coupling_eV": 0.88, "r²SCAN_gap_with_the_coupling_eV": 0.85, "valence_top_at": "Γ", "conduction_bottom_at": "near k = (0, 0.38, 0)", "valence_spin_splitting_meV": 0, "valence_spin_splitting_coefficient_α_eV_Å": 0.06, "conduction_spin_splitting_meV": 31}, "measured": ["Measured on As50Se50 (amorphous): optical gap 1.55 eV (298 K, glass; edge at 15% transmission, 0.178 cm thick (absorption about 8 cm-1), optical transmission).", "Measured on AsSe (amorphous): optical gap 2.0 eV (approximate)."], "ground_state": {"method": "r²SCAN+rVV10", "program": "dft", "energy_above_hull_meV_per_atom": 115, "magnetic_order": "none"}, "notes_on_the_results": {"notes": ["Without the coupling, neither edge is a threefold level that lies clear of the other bands, so no split-off energy is given.", "Spins at the valence edge: the band's two branches lie within 1 meV of each other. Near Γ they part by 2αk, with a linear coefficient α of 0.06 eV Å along [0 0 1] and under 0.05 across it. The spins point towards the point or away from it, in a radial pattern, one way where k lies along [0 0 1] and the other way where it lies across that. Their component along any one axis makes up at most 68% of their squared length, with each direction of k weighted by its splitting squared. Rashba's pattern makes up 0% of the spins' squared length, with the same weights.", "Spins at the conduction edge: the band's two branches lie 31 meV apart. The edge lies 0.113 Å⁻¹ from the zone-boundary point k = (0, 0.5, 0), where time reversal makes them meet, and 152 meV lower than the band there. That is more than the splitting, so the edge has been moved by something else, and no linear coefficient describes it.", "The remaining notes are on the crystal's structure and ground state.", "The crystal's relaxation moved far from the starting structure.", "Another structure of this formula, a measured one (COD 9013605) in space group P2_1/c, made of separate As₄Se₄ molecules, lies 110 meV per atom below the crystal.", "At its size, the gap in r²SCAN+rVV10 is typically 20 to 40% too narrow, by our tests, and can be under half the real one."]}, "run_times": {"this_property": ["r²SCAN single point, 2 runs (16 atoms): 15 s (24 k-points) and 32 s (96 k-points) on 4 vCPUs (AMD EPYC).", "r²SCAN single point with band energies, 3 runs (16 atoms, 24 k-points): from 12 s (bands at 31 k-points) to 16 s (bands at 58 k-points) on 16 vCPUs (AMD EPYC), summing to 41 s.", "r²SCAN single point with band energies (16 atoms, 24 k-points, bands at 22 k-points): 37 s on 4 vCPUs (AMD EPYC).", "r²SCAN+SOC single point with band energies (16 atoms, 24 k-points, with a search for the band edges over many further k-points): 3.6 min on 16 vCPUs (Intel Xeon).", "Together these used 74 vCPU-minutes."]}}